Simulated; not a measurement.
{"formula": "Y3Rh2In4", "space_group": "P-6", "property": "electric field gradients and quadrupole couplings", "method": {"name": "r²SCAN", "program": "dft", "known_error": "In our tests on 74 crystals, 83 quadrupole couplings of various elements lay typically 10% from the measured ones, and within 25% four times in five, though small ones can be far off."}, "notes": ["The gradients are for atoms at rest. Vzz is the tensor's principal value of largest size. A coupling is the size of eQVzz/h, for the isotope's tabulated quadrupole moment Q (Stone, IAEA, INDC(NDS)-0833, 2021). A site's number counts its element's sites in the structure's order.", "Spin–orbit coupling is left out, which can move the gradients at and beside In. In our tests it moved some heavy elements' by next to nothing, and Bi's in Bi₂Se₃ by over half."], "caution": "Some of these results are doubtful; see the notes after them.", "structure": {"cell": {"a": 7.811, "c": 3.819}, "sites": [["Y", "3j", 0.0313, 0.4146, 0], ["Rh", "1a", 0, 0, 0], ["Rh", "1d", "1/3", "2/3", 0.5], ["In", "1f", "2/3", "1/3", 0.5], ["In", "3k", 0.0016, 0.7463, 0.5]], "relaxed_in": "r²SCAN", "starting_structure": "a guess, made by putting other elements into another crystal's structure, and relaxing or resizing it with learned potentials"}, "values": {"sites": {"Y": {"Vzz_1e21_V_per_m2": 1.86, "asymmetry": 0.66}, "Rh1": {"Vzz_1e21_V_per_m2": 6.41, "asymmetry": 0.0}, "Rh2": {"Vzz_1e21_V_per_m2": 18.4, "asymmetry": 0.0}, "In1": {"Vzz_1e21_V_per_m2": 7.56, "asymmetry": 0.0, "Vzz_axis": "along c", "isotope": "115In", "quadrupole_coupling_size_MHz": 141, "highest_NQR_line_MHz": 23.5}, "In2": {"Vzz_1e21_V_per_m2": -4.87, "asymmetry": 0.69, "Vzz_axis": "at right angles to c (towards a neighbouring Rh)", "isotope": "115In", "quadrupole_coupling_size_MHz": 91.0, "highest_NQR_line_MHz": 14.6}}}, "ground_state": {"method": "r²SCAN", "program": "dft", "energy_above_hull_meV_per_atom": 0, "magnetic_order": "none"}, "notes_on_the_results": {"notes": ["At In1, a coarser mesh of k-points changes the gradient by 6%.", "By Löwdin's projections, In1's p orbital along the axis of Vzz holds 0.77 electrons, and the two across it 0.82 each on average; In2's p orbital along the axis of Vzz holds 0.81 electrons, and the two across it 0.73 each on average. These counts move charge from anions to cations, so they compare only between sites with like neighbours, and to about 0.03 electron. In our tests an imbalance of under 0.2 electron followed the gradient poorly.", "At Y, Rh1 and Rh2, a coarser mesh of k-points may change the gradient by up to a quarter, or by 0.04 × 10²¹ V/m² where it is small."]}, "run_times": {"this_property": ["r²SCAN single point with electric field gradients, 2 runs (9 atoms): 14 s (1,088 k-points) and 24 s (2,268 k-points) on 16 vCPUs (AMD EPYC).", "r²SCAN single point (9 atoms, 637 k-points): 41 s on 4 vCPUs (AMD EPYC).", "Together these used 13 vCPU-minutes."]}}